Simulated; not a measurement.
{"formula": "Sr3Al2Ge4", "space_group": "C2/m", "property": "electron–phonon coupling and superconductivity", "method": {"name": "An attempt at harmonic phonons and their coupling to the electrons by linear response in r²SCAN, without spin–orbit coupling", "program": "dft", "known_error": "In our tests on 39 superconductors it gave 0.3 to 5.5 times the measured transition temperature, and typically 1.3 times, on 20 its λ was typically 1.5 times the value inferred from experiment, and a few metals that hardly superconduct, or don't, got transitions of up to 12 K."}, "caution": "The crystal's structure or ground state is in some doubt; see the notes after the results.", "values": {"electron_phonon_coupling_lambda": null, "superconducting_temperature_K": null}, "structure": {"cell": {"a": 12.732, "b": 4.176, "c": 8.881, "beta": 110.5}, "sites": [["Sr", "2a", 0, 0, 0], ["Sr", "4i", 0.3951, 0, 0.3137], ["Al", "4i", 0.2946, 0, 0.6492], ["Ge", "4i", 0.1077, 0, 0.3912], ["Ge", "4i", 0.2882, 0, 0.9444]], "relaxed_in": "r²SCAN", "starting_structure": "a calculated one from the Materials Project"}, "ground_state": {"method": "r²SCAN", "program": "dft", "energy_above_hull_meV_per_atom": 0, "magnetic_order": "none"}, "notes_on_the_results": {"notes": ["No value is given. On its mesh of k-points, and without spin–orbit coupling, r²SCAN gives it a gap of about 0.3 eV, so the linear response wasn't started. The crystal may be a semiconductor, or a semimetal whose small pockets that mesh misses.", "The remaining notes are on the crystal's structure and ground state.", "The ground state's bands, in r²SCAN, touch or overlap only slightly, and that functional can close a real gap."]}, "run_times": {"this_property": ["r²SCAN single point, 2 runs (9 atoms): 9 s (60 k-points) and 15 s (200 k-points) on 4 vCPUs (Intel Xeon).", "r²SCAN relaxation, 2 runs (9 atoms): 8 s (108 k-points, 5 steps) and 8 s (200 k-points, 4 steps) on 16 vCPUs.", "Together these used 5.9 vCPU-minutes."]}}